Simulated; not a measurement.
{"what": "Modifying a surface, as before an etch: added Cl, on bare InP(110)", "coverage": "6 Cl atoms in the cell, which is 4.1 per nm², or 1 for each (1×1) cell of the unreconstructed face", "series": "The coverage changes, through 2, 4, 6, 8, 12, 16, 18 and 24 in the cell.", "method": "Plane-wave PAW DFT in our DFT code, with a smooth cutoff centred on 570 eV, a Γ-centred 3×3 mesh, a dipole correction, and Gaussian smearing of 0.02 eV, extrapolated to zero. Slabs and gases were relaxed in r²SCAN+rVV10. RPBE, rev-vdW-DF2 and HSE06 are single points on the r²SCAN+rVV10 structures and lattice, and of those only rev-vdW-DF2 has dispersion. The cell keeps the untreated lattice, so a modified layer can be strained. Energies have no zero-point, thermal or spin–orbit terms, and none is a barrier. Each slab's energy had a search for lower electronic states, spin-polarised ones included (a lighter one in HSE06). Each gas is the lowest of a few shapes, in each functional's own lowest spin, which needn't be the measured ground state.", "starting_surface": "In₃₀P₃₀, over 147.0 Å². The slab was cut from the bulk crystal, with 5 atomic layers and a bare, relaxed back. The lowest 2 are held.", "search": "Basin hopping with short anneals, on the learned potentials PET-MAD-XS and PET-MAD-S (1.6), which have no spin, tried 7,645 structures, with the added atoms on the surface, in its bonds and beneath it. From the lowest, 200 more were tried on another learned potential. The lowest structures on like materials, at a neighbouring coverage (after a further search) and with other added elements were also tried here, first on a learned potential. The structure shown was missed by this coverage's own search, and found by a further search from a neighbouring coverage's lowest. The surface's own atoms could move, but none was added or lost. A structure didn't count if a molecule had come off, if two like added atoms had bonded, if one lay among the held atoms, or if it stood over 6 Å above the starting top. DFT calculated 20 of them and relaxed 12, with PET-MAD-S choosing the optimiser's steps. The lowest in this cell needn't be the real surface's form, nor one that it can reach.", "known_errors": "This kind's check against measurements passed for structures, and missed for energies and levels. In r²SCAN+rVV10, 25 bond lengths of adatoms on metals, Si and Ge were off by a mean 1.3% (0.03 Å), and the commonest site was right in all 30 layers, though for I on Ni(100) the lowest structure was a rebuilt one, and not the measured overlayer. It overbound H, O, Cl and I on metals by a mean 12% of the bond to the free atom (0.41 eV in 14 cases, against a mark of 8%), and by 28% in the four with a halogen. On those 14, rev-vdW-DF2 erred by 12% and RPBE by 5%. They take the lowest calculated coverage, which can be below the measured one. In r²SCAN+rVV10, eight changes of a work function, ionisation energy or electron affinity were off by a mean 38% (0.51 eV, against a mark of 25%), and 11 of 12 measured signs were right. The largest error was 87% (2.6 eV), for O on diamond, where the search found a rebuilt layer that the real surface needn't have. No binding energy was checked on a semiconductor. Against nine measured enthalpies of reactions among main-group gases, the bare electronic energies were off by a mean 2% (0.16 eV) in r²SCAN+rVV10, 8% in RPBE, 5% in rev-vdW-DF2 and 2% in HSE06. Against four of tungsten's fluorides, which also lack spin–orbit coupling, r²SCAN+rVV10 overbound by a mean 7% (0.9 eV). Removal energies haven't been checked against measurements, and aren't etch rates. They can jump by several eV between coverages, with how well the hole heals. Of about 1,600 whose remaining atoms another calculation also reached, a fifth were over 10% lower with the rest in its lowest known form. RPBE's removal energies can be far below the others'. In one test each on Si, TiN and HfO₂, relaxing the slabs in RPBE at its own volume raised them by 1, 5 and 19% (up to 0.65 eV), which closed under a fifth of that difference. A second search, twice as hard and from another seed, ended over 0.05 eV a cell above or below the first in 3 of 78 plain overlayers, and in 33 of 76 rebuilt layers. Those 33 differed by a median 3% of the mean reaction energy (0.04 eV), and four by over 10%. On the same structures and one k-point, VASP differed from our DFT code by a mean 0.7% in both 173 reaction energies (0.01 eV) and 100 removal energies (0.03 eV). Lower structures can still have been missed. A rebuilt layer's shift of levels depends on the structure that its search ended in, which all the methods share. In 76 such layers a second search moved it by a mean 22% (0.24 eV) in r²SCAN+rVV10, and by up to 2 eV, with a change of sign. It moved 78 plain overlayers' shifts by a mean 4%, and seven of those by 0.05 to 0.5 eV.", "lowest_structure_in_r²SCAN+rVV10": "Back bonds broken in the cell: 10. Added atoms that lie beneath a neighbour: 1. Atoms other than H, N, O, S and halogens that lie over 1.2 Å from the starting places that they best match: 3 In (up to 3.7 Å) and 3 P (up to 6.1 Å). New bonds among the surface's own atoms: 2 In–In, 2 In–P and 5 P–P.", "reaction_energies_eV (negative is downhill)": [{"reaction": "1/2 Cl₂(g) → Cl(surface)", "mean_from_the_starting_surface": {"r²SCAN+rVV10": -2.06, "RPBE": -1.62, "rev-vdW-DF2": -1.91, "HSE06": -1.8}, "methods_on_its_sign": "they agree", "mean_from_4_to_6_in_the_cell": {"r²SCAN+rVV10": -2.07, "RPBE": -1.63, "rev-vdW-DF2": -1.97, "HSE06": -1.78}}, {"reaction": "Cl(g) → Cl(surface)", "mean_from_the_starting_surface": {"r²SCAN+rVV10": -3.37, "RPBE": -2.91, "rev-vdW-DF2": -3.32, "HSE06": -3.11}, "methods_on_its_sign": "they agree"}, {"reaction": "HCl(g) → Cl(surface) + 1/2 H₂(g)", "mean_from_the_starting_surface": {"r²SCAN+rVV10": -1.1, "RPBE": -0.71, "rev-vdW-DF2": -1.05, "HSE06": -0.82}, "methods_on_its_sign": "they agree"}], "taking_off_an_atom": {"about": "The energy to take one atom of the surface into the gas, alone or with ligands from within 5 Å. PET-MAD-S ranked up to 12 unlike atoms that have enough within that reach, mostly with only their own and the nearest others, and DFT relaxed what the easiest of those left behind. That had no further search, so each value is an upper bound on its reaction's energy in this cell. A lone atom was taken from a modified site. Bonds and moves are net changes, since a like atom can drop into the hole. Only these products were tried.", "from_this_surface": [{"leaves_as": "InCl(g)", "its_unpaired_electrons_in_r²SCAN+rVV10": 0, "energy_eV": {"r²SCAN+rVV10": 2.8, "RPBE": 1.2, "rev-vdW-DF2": 2.0, "HSE06": 2.23}, "methods_on_the_sign": "they agree", "bonds_cut": {"In–P": 2, "In–Cl": 2}, "net_bonds_gained_by_the_rest": {"In–Cl": 1, "P–P": 1, "In–P": -1}, "its_ligands": "It had 1 of its 1 ligand already.", "atoms_tried": 10, "largest_move_of_the_rest_Å": 1.38}, {"leaves_as": "InCl₃(g)", "its_unpaired_electrons_in_r²SCAN+rVV10": 0, "energy_eV": {"r²SCAN+rVV10": 3.89, "RPBE": 2.36, "rev-vdW-DF2": 3.42, "HSE06": 3.08}, "methods_on_the_sign": "they agree", "bonds_cut": {"In–P": 3, "In–Cl": 3}, "net_bonds_gained_by_the_rest": {"In–P": 1, "In–Cl": -1}, "its_ligands": "It had 1 of its 3 ligands, and took 2 from other atoms.", "atoms_tried": 7, "largest_move_of_the_rest_Å": 1.38}, {"leaves_as": "PCl₃(g)", "its_unpaired_electrons_in_r²SCAN+rVV10": 0, "energy_eV": {"r²SCAN+rVV10": 4.65, "RPBE": 2.7, "rev-vdW-DF2": 3.63, "HSE06": 3.83}, "methods_on_the_sign": "they agree", "bonds_cut": {"In–P": 3, "In–Cl": 5}, "net_bonds_gained_by_the_rest": {"In–In": 2}, "its_ligands": "It had none of its 3 ligands, and took 3 from other atoms.", "atoms_tried": 2, "largest_move_of_the_rest_Å": 1.27}], "from_the_starting_surface": [{"leaves_as": "In(g)", "its_unpaired_electrons_in_r²SCAN+rVV10": 1, "energy_eV": {"r²SCAN+rVV10": 5.54, "RPBE": 4.17, "rev-vdW-DF2": 4.62, "HSE06": 5.3}, "methods_on_the_sign": "they agree", "bonds_cut": {"In–P": 3}, "net_bonds_gained_by_the_rest": {"P–P": 2, "In–P": -2}, "atoms_tried": 2, "largest_move_of_the_rest_Å": 1.55, "with_the_rest_in_its_lowest_known_form": {"about": "Another calculation reached a lower structure of the remaining atoms, by taking InO off the surface with added O (1 in the cell). Getting there from this one may take several hops, which weren't calculated.", "energy_eV": {"r²SCAN+rVV10": 5.02, "RPBE": 3.9, "rev-vdW-DF2": 4.41, "HSE06": 4.75}}}]}, "the_modified_layer": {"about": "All in r²SCAN+rVV10, as means over each group. For the surface's own atoms, two numbers are the values before and after the modification. Bonds are judged by distance. A back bond joins two of the starting surface's atoms, other than H and terminal groups, and counts as broken once it's 25% longer or another atom has gone into it. ICOHP (more negative for a stronger covalent bond, and not a bond energy) and the bond order ICOBI come from our DFT code's own, still provisional projection, and compare only between bonds of the same elements. Bader's charges are left out where their basins are in doubt. Löwdin's depend on the projection, and show only trends.", "added_atoms": [{"atoms": "3 Cl, bonded to 2 In", "height_over_those_Å": 1.18, "Bader_charge_e": -0.62, "Löwdin_charge_e": -0.24, "Cl–In": {"length_Å": 2.602, "range_Å": [2.47, 2.76], "ICOHP_eV": -3.44, "ICOBI": 0.52}}, {"atoms": "2 Cl, bonded to 1 In", "height_over_those_Å": 1.74, "Bader_charge_e": -0.61, "Löwdin_charge_e": -0.33, "Cl–In": {"length_Å": 2.36, "ICOHP_eV": -5.51, "ICOBI": 0.83}}, {"atoms": "1 Cl, bonded to 2 In, with at least one of those over 0.6 Å above it", "height_over_those_Å": 0.62, "Bader_charge_e": -0.65, "Löwdin_charge_e": -0.25, "Cl–In": {"length_Å": 2.608, "range_Å": [2.49, 2.73], "ICOHP_eV": -3.27, "ICOBI": 0.49}}], "lowest_and_highest_added_atom_over_the_starting_top_Å": [-0.56, 1.7], "mean_distance_to_the_nearest_like_added_atom_Å": {"Cl": 3.92}, "the_surface's_atoms": [{"atoms": "6 In, bonded to 1 Cl of the added atoms", "rise_Å": 0.31, "Bader_charge_e": [0.89, 1.06], "change_of_Löwdin_charge_e": 0.06, "back_bonds_an_atom": {"before": 3.3, "kept": 2.5, "broken": 0.8, "new": {"P": 0.3, "In": 0.2}}, "kept_back_bonds": {"to": "P", "length_Å": [2.533, 2.565], "ICOHP_eV": [-4.67, -4.38], "ICOBI": [0.847, 0.77]}}, {"atoms": "2 In, bonded to 2 Cl of the added atoms", "rise_Å": 0.66, "Bader_charge_e": [0.87, 0.94], "change_of_Löwdin_charge_e": 0.03, "back_bonds_an_atom": {"before": 3.0, "kept": 1.0, "broken": 2.0, "new": {"In": 1.0}}, "kept_back_bonds": {"to": "P", "length_Å": [2.514, 2.557], "ICOHP_eV": [-4.81, -4.4], "ICOBI": [0.883, 0.803]}}], "broken_back_bonds_in_the_cell": 10}, "levels_eV": {"about": "The edges are the highest filled and lowest empty levels on the mesh, from the vacuum over the top face. The whole slab's are often states of its untreated back, so the upper half's take only levels with a third or more of their weight above about the starting slab's middle, and can jump by 1 eV or more as a level crosses that share. They are a thin slab's, which may be surface states, and aren't the bulk's ionisation energy or electron affinity.", "edges": {"r²SCAN+rVV10": {"before": {"whole_slab": [-5.41, -4.01], "upper_half": [-5.41, -4.01]}, "after": {"whole_slab": [-6.31, -4.82], "upper_half": [-6.31, -4.82]}}, "HSE06": {"before": {"whole_slab": [-5.6, -3.83], "upper_half": [-5.6, -3.83]}, "after": {"whole_slab": [-6.51, -4.69], "upper_half": [-6.51, -4.69]}}}, "rise_of_the_vacuum_level_over_the_held_atoms'_potential": {"r²SCAN+rVV10": 0.89, "RPBE": 0.9, "rev-vdW-DF2": 0.89, "HSE06": 0.95}}, "other_structures": {"others_that_r²SCAN+rVV10_relaxed_to_within_0.01_to_0.2_eV_a_cell": 2, "some_with_other_sites_or_bonds (which needn't be the next lowest)": [{"r²SCAN+rVV10_energy_above_this_one_eV_a_cell": 0.17, "added_atoms": "3 Cl bonded to 1 In; 3 Cl bonded to 2 In. Broken bonds of the surface's own: 5. New ones: 4."}, {"r²SCAN+rVV10_energy_above_this_one_eV_a_cell": 0.2, "added_atoms": "4 Cl bonded to 2 In; 2 Cl bonded to 1 In. Broken bonds of the surface's own: 5. New ones: 4."}, {"r²SCAN+rVV10_energy_above_this_one_eV_a_cell": 2.21, "added_atoms": "3 Cl bonded to 1 In; 3 Cl bonded to 1 P. Broken bonds of the surface's own: 0."}]}, "structure": {"about": "Relaxed in r²SCAN+rVV10, in Cartesian Å, and without its 36 deepest atoms.", "cell": [[12.486, 0.0, 0.0], [0.0, 11.772, 0.0], [0.0, 0.0, 28.0]], "added": ["Cl 12.27 10.55 12.48", "Cl 4.00 10.30 12.31", "Cl 5.03 6.12 12.15", "Cl 7.97 9.80 12.04", "Cl 2.08 7.38 10.36", "Cl 10.62 7.36 10.22"], "others": ["P 1.65 3.50 11.70", "P 10.71 3.48 11.70", "In 7.06 7.44 10.92", "P 6.26 1.76 10.92", "In 8.95 5.30 10.87", "P 12.41 4.54 10.76", "In 4.28 0.23 10.68", "In 3.32 5.18 10.65", "In 12.45 0.21 10.63", "In 8.12 0.12 10.56", "P 2.07 1.67 10.50", "P 10.32 1.63 10.49", "In 6.28 2.85 8.63", "In 6.23 8.82 8.60", "P 4.20 10.41 8.59", "P 0.03 10.38 8.58", "P 12.45 4.18 8.53", "P 8.31 10.38 8.49", "P 8.32 4.41 8.48", "P 4.16 4.34 8.42", "In 2.14 8.97 8.37", "In 10.41 8.98 8.34", "In 10.29 2.82 8.25", "In 2.11 2.81 8.23"]}, "run_times": ["r²SCAN+rVV10 relaxation of the starting surface in our DFT code, with other functionals' single points (60 atoms): 1,436 s on 16 vCPUs (AMD EPYC 9755).", "r²SCAN+rVV10 relaxations of a gas in our DFT code, with other functionals' single points, 8 runs (1 to 4 atoms): 29 to 690 s each on 8 vCPUs (AMD EPYC, Intel Xeon).", "relaxations with the treatment undone, on the learned potential PET-MAD-S (1.6): 27 s on 16 vCPUs (AMD EPYC 9755).", "r²SCAN+rVV10 relaxations of the surfaces that products leave behind, in our DFT code, with other functionals' single points (59 atoms): 3,367 s on 16 vCPUs (AMD EPYC).", "HSE06 single points in our DFT code, from r²SCAN+rVV10's states (59 atoms): 3,872 s on 32 vCPUs (AMD EPYC 9755).", "basin hopping on the learned potentials PET-MAD-XS and PET-MAD-S (1.6), 4 runs (66 atoms): 553 to 1,061 s each on 16 vCPUs (AMD EPYC, Intel Xeon).", "random changes to structures, with no calculation: 3 s on 4 vCPUs (AMD EPYC).", "relaxations with a learned potential, and not DFT, 7 runs (66 atoms): 1 to 21 s each on one shared H100.", "r²SCAN+rVV10 relaxations of a coverage's candidates in our DFT code, with other functionals' single points, 2 runs (66 atoms): 1,290 to 4,177 s each on 16 vCPUs (AMD EPYC 9755, Intel Xeon).", "r²SCAN+rVV10 relaxations of the surfaces that products leave behind, in our DFT code, with other functionals' single points, 2 runs (64 atoms): 2,834 to 4,301 s each on 32 vCPUs (AMD EPYC 9755).", "HSE06 single points in our DFT code, from r²SCAN+rVV10's states, 2 runs (64 to 66 atoms): 45 to 135 s each on one H100."]}